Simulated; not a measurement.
{"formula": "C20H24F6N6O2Si", "space_group": "P-1", "property": "refractive index and optical absorption", "method": {"name": "r²SCAN+rVV10 by independent particles, moved to HSE06's gap, without excitons, local fields, phonons or spin–orbit coupling", "program": "dft", "known_error": "In our tests on three crystals of molecules or rare-gas atoms the refractive index was 6 to 9% too high, partly because their relaxed cells are denser than the measured ones."}, "notes": ["Local fields, which are strong in a molecule or a molecular ion, would lower the index most along its bonds, and can halve the birefringence, though they hardly changed a carbonate's.", "The onsets rest on HSE06's gap, which is too narrow in such crystals, and leave out excitons, which lower a real edge and so take back much of that error, or reverse it. In our two tests, that gap lay 0.3 and 0.4 eV above the measured edge of absorption.", "Coordinates of k are in the reciprocal axes of the conventional cell.", "The remaining notes are on the crystal's structure and ground state.", "In a crystal of molecules, the gap in r²SCAN+rVV10 was typically 35 to 45% narrower than by G₀W₀ in our tests."], "structure": {"cell": {"a": 6.96, "b": 9.031, "c": 9.649, "alpha": 117.75, "beta": 97.51, "gamma": 100.19}, "sites": [["N", "2i", 0.1749, 0.9953, 0.3929], ["N", "2i", 0.1919, 0.7855, 0.4698], ["N", "2i", 0.3745, 0.1204, 0.6541], ["H", "2i", -0.0087, 0.3551, 0.2705], ["H", "2i", 0.0612, 0.2668, 0.8766], ["H", "2i", 0.1107, 0.0176, 0.3049], ["H", "2i", 0.1502, 0.5743, 0.9344], ["H", "2i", 0.2152, 0.6051, 0.5377], ["H", "2i", 0.2745, 0.3076, 0.4315], ["H", "2i", 0.2845, 0.8856, 0.5798], ["H", "2i", 0.333, 0.8901, 0.8503], ["H", "2i", 0.3672, 0.4631, 0.0833], ["H", "2i", 0.4526, 0.7625, 0.1146], ["H", "2i", 0.4441, 0.0802, 0.1568], ["H", "2i", 0.4909, 0.573, 0.6896], ["Si", "1a", 0, 0, 0], ["C", "2i", 0.0052, 0.3026, 0.7894], ["C", "2i", 0.0237, 0.488, 0.2958], ["C", "2i", 0.0534, 0.4709, 0.8196], ["C", "2i", 0.1227, 0.8288, 0.36], ["C", "2i", 0.1462, 0.6201, 0.4397], ["C", "2i", 0.2997, 0.1405, 0.5314], ["C", "2i", 0.3386, 0.3007, 0.5363], ["C", "2i", 0.4589, 0.4446, 0.6769], ["C", "2i", 0.4628, 0.5747, 0.1936], ["C", "2i", 0.4912, 0.2611, 0.789], ["O", "2i", 0.4204, 0.8514, 0.7782], ["F", "2i", 0.0164, 0.9116, 0.8034], ["F", "2i", 0.1927, 0.9211, 0.041], ["F", "2i", 0.1676, 0.1841, 0.0462]], "relaxed_in": "r²SCAN+rVV10", "starting_structure": "a measured one from the Crystallography Open Database"}, "values": {"refractive_index_at_long_wavelengths": 1.78, "electronic_permittivity": 3.17, "refractive_index_at_589_nm": 1.85, "refractive_index_at_589_nm_by_polarisation": {"at 24° from a": 1.51, "at 29° from c": 1.87, "at 38° from b": 2.1}, "birefringence_at_long_wavelengths": 0.492, "birefringence_at_589_nm": 0.591, "abbe_number": 14, "onset_of_direct_absorption_at_1_per_μm_eV": 3.72, "onset_above_band_gap_eV": 0.07, "onset_of_direct_absorption_at_10_per_μm_eV": 3.76, "direct_absorption_at_589_nm_per_μm": 0, "efficiency_of_an_ideal_solar_cell_0.5_μm_thick_by_direct_absorption_percent": 0.5}, "ground_state": {"method": "r²SCAN+rVV10", "program": "dft", "energy_above_hull_meV_per_atom": 182, "magnetic_order": "none"}, "notes_on_the_results": {"notes": ["Every transition is moved up by 0.72 eV, which makes the least direct gap 3.72 eV, as in HSE06. The band gap in HSE06 is 3.65 eV, and without phonons nothing is absorbed between the two.", "The transition across r²SCAN+rVV10's least direct gap, at a point near k = (0.1, −0.19, 0.51), is weak: its Kane energy 2|p|²/m is 0.20 eV, as a mean over polarisations. The first transition at that point whose mean Kane energy is 1 eV or more lies 0.82 eV higher. But absorption is strong just above that gap, so the transition across the least direct gap doesn't describe the edge.", "Some polarisation reaches 1 per μm at 3.72 eV, and at 3.85 eV all of them do, a spread of 0.13 eV. The first polarisation lies at 14° from b and the last at 15° from a, 87° apart.", "Up to 11 eV, the mean ε₂, smoothed by 0.1 eV, has 5 peaks, of which the lowest in energy and the most prominent are 3.0 at 3.9 eV, 4.3 at 4.5 eV, 3.5 at 6.4 eV and 1.3 at 7.8 eV."]}, "run_times": {"this_property": ["HSE06 single point with band energies (59 atoms, 24 k-points, bands at 6 k-points): 34 s on 32 vCPUs (AMD EPYC).", "r²SCAN+rVV10 single point with independent-particle optics (59 atoms, 36 k-points, 228 bands, k·p interpolation between the k-points): 35 s on 16 vCPUs (AMD EPYC).", "r²SCAN+rVV10 single point with independent-particle optics (59 atoms, 36 k-points, 1 k-point for the optics, 80 empty bands): 30 s on 16 vCPUs (AMD EPYC).", "Together these used 35 vCPU-minutes."]}}